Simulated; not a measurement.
{"formula": "EuPd3S4", "space_group": "Pm-3n", "property": "band gap", "method": {"name": "HSE06, without phonons or spin–orbit coupling", "program": "dft", "known_error": "In our tests HSE06 left no gap in two magnets that are measured to have one of about 1 eV or more."}, "notes": ["The calculation keeps the crystal's symmetry, so it could miss a gap that needs orbitals or charges to order, or atoms to pair.", "The remaining notes are on the crystal's structure and ground state.", "r²SCAN puts Eu's filled 4f levels too high, which narrows the gap of a compound of divalent Eu or closes it, and its volume can be 5% too small.", "r²SCAN can choose the wrong magnetic order in a metal."], "structure": {"cell": {"a": 6.708}, "sites": [["Eu", "2a", 0, 0, 0], ["Pd", "6c", 0.25, 0, 0.5], ["S", "8e", 0.25, 0.25, 0.25]], "relaxed_in": "r²SCAN", "starting_structure": "a calculated one from the Materials Project"}, "values": {"band_gap_eV": 0.0}, "ground_state": {"method": "r²SCAN", "program": "dft", "energy_above_hull_meV_per_atom": 0, "band_gap_eV": 0.0, "magnetic_order": "ferromagnetic"}, "notes_on_the_results": {"notes": ["Neither spin has a gap at the Fermi level in HSE06."]}, "run_times": {"this_property": ["HSE06 single point with band energies (16 atoms, 54 k-points, bands at 5 k-points, spin-polarised): 6.8 min on 16 vCPUs (AMD EPYC).", "HSE06 single point with band energies (16 atoms, 54 k-points, bands at 5 k-points, spin-polarised): 5.5 min on 32 vCPUs (AMD EPYC).", "PBEsol+U single point, 2 runs (16 atoms, 3×3×3 k-mesh, spin-polarised): 9 to 15 s each on 4 vCPUs (AMD EPYC).", "PBEsol+U search for the lowest filling of the orbitals (16 atoms, 3×3×3 k-mesh, spin-polarised, light settings): 50 s on 4 vCPUs (AMD EPYC).", "Together these used 4.8 vCPU-hours."]}}